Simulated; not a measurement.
{"formula": "Mn2Ir9Zn", "space_group": "P4/mmm", "property": "orbital make-up of the electronic states", "method": {"name": "r²SCAN, with Löwdin's projections of the states", "program": "our DFT code", "known_error": "In our tests on 61 crystals, our DFT code and VASP agreed within 0.05 eV on a centre and 1 point on a share nine times in ten, but another choice of orbitals often changes a share by 10 to 60% of itself, and typically moves a centre by 0.1 eV, or by 0.3 for an early metal's d and 0.7 for a metal's p."}, "notes": ["Our DFT code projects the states on free atoms' orbitals, made orthogonal by Löwdin's method, and our own script averages over energy, so counts and shares are approximate.", "A shell's centre is the mean energy of the middle 80% of its filled states, over all its element's atoms, and its marks are the means around their 10% and 90% points. Its count includes its share of the bonds, so a formally empty shell has one too.", "In our tests against measurement (in arXiv:1505.05245 and arXiv:2007.11150), r²SCAN put the d states of Zn and Cd 1.6 to 3.2 eV too high.", "Energies are from the Fermi level, and states are counted down to −12 eV, or −17 for Zn 3d. A shell may have gaps between its marks, so its centre is a mean and needn't be a level. Weight in a distant band can pull a mark far out, and the centre too.", "Densities of states are of both spins, and are converged to about 5%, except beside narrow peaks and in dips. Those at the Fermi level are averaged over about 0.1 eV, so beside a steep edge they take in its tail.", "The rest of the states lies in shells that aren't named, such as most elements' outer s, or in no orbital, as between the atoms. Most metals' empty p shells aren't projected on, so their neighbours' counts and shares take in part of that weight.", "These states are calculated without spin–orbit coupling, which would split Ir 5d.", "The remaining notes are on the crystal's structure and ground state.", "r²SCAN can give a metal moments that are too large, or that the real one lacks, and can choose the wrong order."], "caution": "The crystal's structure or ground state is in some doubt; see the notes after the results.", "values": {"filled_shells": {"Mn 3d": {"electrons_per_atom": 5.6, "centre_eV": -2.82, "lower_mark_eV": -5.5, "upper_mark_eV": -0.7}, "Ir 5d": {"electrons_per_atom": 8.0, "centre_eV": -3.38, "lower_mark_eV": -6.2, "upper_mark_eV": -0.6}, "Zn 3d": {"electrons_per_atom": 10.0, "centre_eV": -7.19, "lower_mark_eV": -7.6, "upper_mark_eV": -5.7}}, "states_at_the_fermi_level_per_eV_per_atom": 1.03, "mean_states_per_eV_per_atom_in_ranges_from_the_fermi_level": {"−1.5 to 0 eV": 1.16, "−0.3 to 0 eV": 1.12, "0 to 0.3 eV": 0.84, "0 to 1.5 eV": 0.68}, "shares_at_the_fermi_level_percent": {"Ir 5d": 79, "Mn 3d": 12, "the rest": 9}, "states_at_the_fermi_level_per_eV_per_atom_of_its_element": {"Mn 3d": 0.72, "Ir 5d": 1.08, "Zn 3d": 0.035}}, "structure": {"cell": {"a": 3.829, "c": 11.428}, "sites": [["Mn", "2g", 0, 0, 0.3315], ["Ir", "1c", 0.5, 0.5, 0], ["Ir", "2e", 0, 0.5, 0.5], ["Ir", "2h", 0.5, 0.5, 0.3346], ["Ir", "4i", 0, 0.5, 0.1695], ["Zn", "1a", 0, 0, 0]], "relaxed_in": "r²SCAN", "starting_structure": "a calculated one from the Alexandria database"}, "ground_state": {"method": "r²SCAN", "program": "our DFT code", "energy_above_hull_meV_per_atom": 78, "magnetic_order": "antiferromagnetic"}, "notes_on_the_results": {"notes": ["Within 1.5 eV of the Fermi level the density of states, per eV and atom and averaged over about 0.1 eV, is highest (1.24) at −0.50 eV. Within 1.5 eV of the Fermi level it is lowest (0.55) at +0.95 eV.", "The remaining notes are on the crystal's structure and ground state.", "In its magnetic order, a distortion strains the crystal by up to 0.3%, which is averaged out in the structure that is given."]}, "run_times": {"this_property": ["Our DFT code, r²SCAN single point with density of states (24 atoms, 135 k-points, 918-point k-mesh for the density of states, spin-polarised): 79 s on 16 vCPUs (AMD EPYC)."]}}